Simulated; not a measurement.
{"subject": "Diffusion of one O adatom on Al(100)", "series": ["Adatoms on Al(100), in which the adatom changes", "O adatoms on metals' fcc (100) faces, in which the substrate's metal changes"], "substrate": "The cell has Al₈₀ and one adatom, in 11.28 × 11.28 Å at 90°, and is 23.5 Å high. It was cut from the fcc crystal (a = 3.990 Å in r²SCAN+rVV10), with close-packed rows along x, and its lowest 32 atoms are held. The clean slab was relaxed in each semilocal method, also from one random shake, which found nothing lower by over 0.02 eV. No other reconstruction was tried, whatever the real face does.", "method": {"r²SCAN+rVV10": "Plane-wave PAW in the DFT code, with a cutoff of 570 eV (the middle of a smooth one), 3 × 3 k-points centred on Γ, Gaussian smearing of 0.15 eV extrapolated to zero, and a dipole correction. Sites and saddles were run without spin, unless a test of each found a lower magnetic state. Each site and saddle is converged to 0.03 eV/Å on DFT's own forces, and each saddle's DFT curvature along its path is negative or nearly zero, unless a doubt says otherwise. Forces had an SCF tolerance of 1e-6 eV an atom, which is looser than the default. Each energy had the default, and the program's search for lower electronic states.", "PBEsol": "Converged in the same way at its own lattice constant (+0.6%), with a cutoff of 510 eV. Its points began at r²SCAN+rVV10's, and it had no search of its own for other sites or paths.", "RPBE": "Converged in the same way at its own lattice constant (+1.9%), with a cutoff of 510 eV. Its points began at r²SCAN+rVV10's, and it had no search of its own for other sites or paths.", "search": "The learned potential PET-MAD-S v1.6.0 and then PET-OMAD-S v1.0.0, corrected to this case's 18 r²SCAN+rVV10 points, proposed the structures. From 4 unlike places it found 2 sites and traced 3 paths between sites. Exchange with the surface's atoms isn't covered. Every energy here is DFT's, but which sites a saddle joins, and the stability of each point in other directions, rest on that corrected potential.", "left_out": "The energies have no zero-point or thermal part, and no spin–orbit coupling. The cell is neutral, and the surface has no defects but those named."}, "known_errors": ["Against 87 measured barriers on flat faces, mostly of metals, r²SCAN+rVV10's median error is 26% (0.08 eV), more often too high than too low, which misses our mark of 20%. Between cases that share an adatom or a substrate and differ by over 0.1 eV, it has the right order in 169 of 186 pairs, with a mean error of 47% of the mean difference. The measurements have errors too, and those of different laboratories sometimes differ severalfold. On the 67 that all three have, the median errors are 25% in r²SCAN+rVV10, 26% in PBEsol and 19% in RPBE.", "Against 26 measured adsorption energies of metal atoms, nearly all on metals, r²SCAN+rVV10's median error is 26% (0.53 eV; always guessing the measured median gives 15%), and it binds too strongly in 21. That misses our mark of 10%.", "A harder search from other starts, begun on another potential, was made for 24 random cases of this sort. It changed none of 31 barriers by over 0.03 eV, and 2 more had a value in only one of the searches. Rearranged structures are only met by chance, and it met one over 0.1 eV below the usual search's lowest in 1 of those cases. In one its lowest site was 1.6 eV (20%) higher.", "In 15 random cases on flat metals, two more layers with a finer k-mesh and more vacuum changed barriers by a mean of 0.01 eV (2% of their mean size) and at most 0.03 eV, and adsorption energies by a mean of 0.04 eV (1% or less of their mean size) and at most 0.14 eV. In 1 case the larger cell gave no barrier. In one more the two cells' lowest sites were unlike structures, 2.8 eV apart.", "In 11 random cases on flat metals, a wider cell changed barriers by a mean of 0.01 eV (3% of their mean size) and at most 0.07 eV, and adsorption energies by a mean of 0.04 eV (1% of their mean size) and at most 0.11 eV. In one more the two cells' lowest sites were unlike structures, 1.1 eV apart."], "meanings": "An adsorption energy is from the clean slab and the free atom, and is negative where the atom binds. A barrier for hopping is the highest saddle on the lowest route that was found from the adatom's lowest site to a copy of it, less that site's energy. A structure counts as rearranged, and not as a site, if an atom of the slab has left its place, or if the adatom lies over 2 Å below where it would touch the slab from above (by covalent radii).", "doubts": ["Some of these results are doubtful; see the notes after them."], "energies_eV": {"barrier for hopping, in the easiest direction": {"r²SCAN+rVV10": 0.357, "PBEsol": 0.347, "RPBE": 0.287}, "adsorption energy": {"r²SCAN+rVV10": -6.847, "PBEsol": -7.305, "RPBE": -6.455}}, "not_found": ["The adsorption energy in the rearranged structure isn't given in r²SCAN+rVV10, as a structure that it uses has a whole endless row of the surface slid along, which only so small a cell allows."], "agreement_between_methods": ["The barrier for hopping spans 0.070 eV among these 3 methods, or 21% of their mean size.", "The adsorption energy spans 0.850 eV among these 3 methods, or 12% of their mean size.", "They agree on the sign of each energy that more than one of them gives."], "routes_in_r²SCAN+rVV10": {"barrier for hopping, in the easiest direction": "Routes of this height span the whole plane. On the corrected potential one of them has 3 moves, of 1.0, 1.0 and 1.2 Å, and advances by (0.0, -2.8) Å."}, "sites_and_saddles_in_r²SCAN+rVV10": {"lowest site": {"nearest_neighbours_A": "1 Al at 1.80, 2 Al at 1.89", "height_over_the_clean_slab's_outermost_atom_A": 0.88, "most_displaced_atom_of_the_slab": "Al, by 0.91 Å, with its neighbours 1 O at 1.80, 2 Al at 2.65, 1 Al at 2.71 Å", "adatom's_Bader_charge_e": -1.82, "adatom's_Hirshfeld_moment_muB": 0.0, "change_in_the_work_function_eV": -0.09, "atoms_around_the_adatom_A": "O 0.00 0.00 0.00; Al -1.21 1.21 -0.55; Al -0.41 -1.70 -0.71; Al 1.70 0.40 -0.71; Al 0.83 -0.83 -3.06; Al 2.32 -2.32 -0.89; Al 0.75 1.99 -2.88; Al -1.99 -0.75 -2.88; Al -3.77 0.56 -0.80; Al -0.56 3.77 -0.80; Al 2.22 3.24 -0.84; Al -3.24 -2.23 -0.84; Al -2.05 2.05 -2.98"}, "saddle of the hop": {"energy_over_the_lowest_site_eV": 0.357, "place": "0.5 Å from a bridge", "nearest_neighbours_A": "1 Al at 1.73, 1 Al at 1.77", "height_over_the_clean_slab's_outermost_atom_A": 1.01, "most_displaced_atom_of_the_slab": "Al, by 0.54 Å", "adatom's_Hirshfeld_moment_muB": 0.0, "change_in_the_work_function_eV": 0.06, "adatom's_rough_share_of_the_motion_along_the_path": 0.48, "atoms_around_the_adatom_A": "O 0.00 0.00 0.00; Al -1.37 0.72 -0.78; Al 1.53 0.27 -0.84; Al -0.90 -2.35 -1.00; Al 0.40 -1.05 -3.12; Al 1.88 -2.57 -1.03; Al 0.36 1.78 -3.04; Al -1.01 3.39 -1.01; Al 1.82 3.14 -1.01; Al -2.40 -0.98 -2.98; Al -4.03 0.37 -0.95"}, "other site 1": {"energy_over_the_lowest_site_eV": 0.268, "place": "a bridge", "nearest_neighbours_A": "2 Al at 1.73", "height_over_the_clean_slab's_outermost_atom_A": 1.1, "most_displaced_atom_of_the_slab": "Al, by 0.14 Å", "adatom's_Hirshfeld_moment_muB": 0.0, "change_in_the_work_function_eV": 0.14, "atoms_around_the_adatom_A": "O 0.00 0.00 0.00; Al -1.44 0.00 -0.96; Al 1.44 0.00 -0.96; Al 1.41 2.90 -1.14; Al 1.41 -2.90 -1.14; Al -1.42 2.90 -1.14; Al -1.42 -2.90 -1.14; Al 0.00 1.41 -3.15; Al 0.00 -1.41 -3.15"}, "rearranged structure": {"nearest_neighbours_A": "2 Al at 1.83, 1 Al at 1.91", "height_over_the_clean_slab's_outermost_atom_A": 0.92, "most_displaced_atom_of_the_slab": "Al, by 1.56 Å, with its neighbours 1 O at 1.83, 2 Al at 2.73, 1 Al at 2.81 Å", "adatom's_Bader_charge_e": -1.83, "adatom's_Hirshfeld_moment_muB": 0.0, "change_in_the_work_function_eV": -0.14, "atoms_around_the_adatom_A": "O 0.00 0.00 0.00; Al 1.53 -0.76 -0.64; Al -1.54 -0.75 -0.64; Al 0.00 1.75 -0.78; Al -1.41 0.71 -3.04; Al 1.42 0.71 -3.04; Al -2.83 1.96 -0.92; Al 2.83 1.96 -0.92; Al 0.00 -3.44 -0.92; Al -1.40 -2.09 -3.01; Al 1.40 -2.09 -3.01"}}, "clean_surface": {"work_function_eV": {"r²SCAN+rVV10": 4.42, "PBEsol": 4.35, "RPBE": 4.24}}, "free_atom": {"moment_muB": {"r²SCAN+rVV10": 2.0, "PBEsol": 2.0, "RPBE": 2.0}}, "notes_on_the_results": {"doubts": ["The search met a structure in which the atom has gone beneath the surface, or displaced or reacted with its atoms, and which is 0.07 eV lower in r²SCAN+rVV10. So any barriers are those of a metastable adatom, and the barrier to that structure, which wasn't calculated, may be lower.", "In r²SCAN+rVV10 a path between sites that is lower than the hop leads down into a rearranged structure, on the corrected potential. It wasn't counted as a hop, so the atom may well sink or react before it hops, and no rates are given.", "At the lowest site one of the slab's atoms has moved by 0.9 Å, so the adatom is partly embedded or the surface has buckled under it."]}, "run_times": ["r²SCAN+rVV10 relaxation of a bulk metal in the DFT code (1 atoms): 7 s on 8 vCPUs (AMD EPYC).", "r²SCAN+rVV10 relaxation of a clean slab (80 atoms): 103 s on 16 vCPUs (AMD EPYC).", "search for sites and paths on the learned potential PET-MAD-S v1.6.0 (81 atoms): 182 s on 8 vCPUs (Intel Xeon).", "r²SCAN+rVV10 single points that steer the search in the DFT code, 2 runs (81 atoms): 49 to 180 s each on 16 vCPUs (AMD EPYC 9755, Intel Xeon 6975P-C).", "search for sites and paths on the learned potential PET-OMAD-S v1.0.0, corrected to the DFT points so far, 3 runs (81 atoms): 105 to 179 s each on 8 vCPUs (AMD EPYC, Intel Xeon).", "r²SCAN+rVV10 points that settle a minimum, and its search for lower states, in the DFT code, 3 runs (81 atoms): 290 to 419 s each on 16 vCPUs (Intel Xeon).", "r²SCAN+rVV10 points that settle a saddle, and its search for lower states, in the DFT code, 2 runs (81 atoms): 98 to 743 s each on 16 vCPUs (AMD EPYC, Intel Xeon).", "r²SCAN+rVV10 single point of a clean slab, with the search for lower states, in the DFT code (80 atoms): 445 s on 16 vCPUs (Intel Xeon).", "r²SCAN+rVV10 states of a free atom in the DFT code (1 atoms): 51 s on 8 vCPUs (AMD EPYC).", "PBEsol relaxation of a bulk metal in the DFT code (1 atoms): 5 s on 8 vCPUs (AMD EPYC).", "PBEsol relaxation of a clean slab, 2 runs (80 atoms): 9 to 56 s each on 16 vCPUs (AMD EPYC).", "PBEsol single point of a clean slab, with the search for lower states, in the DFT code (80 atoms): 217 s on 16 vCPUs (AMD EPYC 9755).", "PBEsol states of a free atom in the DFT code (1 atoms): 16 s on 8 vCPUs (AMD EPYC).", "PBEsol points that settle a minimum, and its search for lower states, in the DFT code, 2 runs (81 atoms): 136 to 164 s each on 16 vCPUs (AMD EPYC, Intel Xeon).", "PBEsol points that settle a saddle, and its search for lower states, in the DFT code (81 atoms): 248 s on 16 vCPUs (Intel Xeon).", "RPBE relaxation of a bulk metal in the DFT code (1 atoms): 6 s on 8 vCPUs (AMD EPYC).", "RPBE relaxation of a clean slab, 2 runs (80 atoms): 12 to 65 s each on 16 vCPUs (AMD EPYC).", "RPBE single point of a clean slab, with the search for lower states, in the DFT code (80 atoms): 204 s on 16 vCPUs (AMD EPYC 9755).", "RPBE states of a free atom in the DFT code (1 atoms): 16 s on 8 vCPUs (AMD EPYC).", "RPBE points that settle a minimum, and its search for lower states, in the DFT code, 2 runs (81 atoms): 167 to 277 s each on 16 vCPUs (Intel Xeon).", "RPBE points that settle a saddle, and its search for lower states, in the DFT code (81 atoms): 343 s on 16 vCPUs (Intel Xeon)."]}